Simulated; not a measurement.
{"formula": "C20H18CdN8O10", "space_group": "P-1", "property": "refractive index and optical absorption", "method": {"name": "r²SCAN+rVV10 by independent particles, moved to HSE06's gap, without excitons, local fields, phonons or spin–orbit coupling", "program": "dft", "known_error": "In our tests on three crystals of molecules or rare-gas atoms the refractive index was 6 to 9% too high, partly because their relaxed cells are denser than the measured ones."}, "notes": ["Local fields, which are strong in a molecule or a molecular ion, would lower the index most along its bonds, and can halve the birefringence, though they hardly changed a carbonate's.", "The onsets rest on HSE06's gap, which is too narrow in such crystals, and leave out excitons, which lower a real edge and so take back much of that error, or reverse it. In our two tests, that gap lay 0.3 and 0.4 eV above the measured edge of absorption."], "caution": "Some of these results are doubtful; see the notes after them.", "values": {"refractive_index_at_long_wavelengths": 1.81, "electronic_permittivity": 3.27, "refractive_index_at_589_nm": 1.96, "refractive_index_at_589_nm_by_polarisation": {"at 40° from b": 1.5, "at 31° from c": 1.92, "at 29° from a": 2.37}, "birefringence_at_long_wavelengths": 0.569, "birefringence_at_589_nm": 0.867, "abbe_number": null, "onset_of_direct_absorption_at_1_per_μm_eV": 2.53, "onset_above_band_gap_eV": 0.07, "onset_of_direct_absorption_at_10_per_μm_eV": 2.68, "direct_absorption_at_589_nm_per_μm": 0, "efficiency_of_an_ideal_solar_cell_0.5_μm_thick_by_direct_absorption_percent": 10.3}, "structure": {"cell": {"a": 6.928, "b": 8.047, "c": 11.098, "alpha": 82.52, "beta": 73.49, "gamma": 88.02}, "sites": [["Cd", "1a", 0, 0, 0], ["C", "2i", 0.1308, 0.6481, 0.5851], ["C", "2i", 0.1891, 0.1976, 0.5875], ["C", "2i", 0.2197, 0.8109, 0.7363], ["C", "2i", 0.2727, 0.7472, 0.621], ["C", "2i", 0.3265, 0.5596, 0.0824], ["C", "2i", 0.3315, 0.0878, 0.3896], ["C", "2i", 0.3588, 0.1785, 0.4838], ["C", "2i", 0.4019, 0.3829, 0.1022], ["C", "2i", 0.4246, 0.6534, 0.4265], ["C", "2i", 0.4564, 0.751, 0.5273], ["O", "2i", 0.0449, 0.3856, 0.357], ["O", "2i", 0.1577, 0.255, 0.9064], ["O", "2i", 0.2785, 0.9651, 0.0711], ["O", "2i", 0.4534, 0.3724, 0.672], ["O", "2i", 0.4922, 0.6715, 0.0175], ["N", "2i", 0.0465, 0.2126, 0.6707], ["N", "2i", 0.1689, 0.8596, 0.8342], ["N", "2i", 0.2314, 0.5952, 0.4697], ["N", "2i", 0.3139, 0.0116, 0.3117], ["H", "2i", 0.1653, 0.5251, 0.4205], ["H", "2i", 0.1787, 0.2764, 0.8157], ["H", "2i", 0.2189, 0.5663, 0.0261], ["H", "2i", 0.2721, 0.9628, 0.1604], ["H", "2i", 0.2891, 0.2717, 0.9189], ["H", "2i", 0.2541, 0.6051, 0.1728], ["H", "2i", 0.277, 0.2964, 0.1462], ["H", "2i", 0.3719, 0.8766, 0.039], ["H", "2i", 0.4961, 0.6234, 0.8377]], "relaxed_in": "r²SCAN+rVV10", "starting_structure": "a measured one from the Crystallography Open Database"}, "ground_state": {"method": "r²SCAN+rVV10", "program": "dft", "energy_above_hull_meV_per_atom": 275, "magnetic_order": "none"}, "notes_on_the_results": {"notes": ["Every transition is moved up by 0.67 eV, which makes the least direct gap 2.52 eV, as in HSE06. The band gap in HSE06 is 2.46 eV, and without phonons nothing is absorbed between the two.", "The transition across r²SCAN+rVV10's least direct gap, at Γ, is forbidden or nearly so: its Kane energy 2|p|²/m is under 0.01 eV. The first transition at that point whose mean Kane energy is 1 eV or more lies 0.44 eV higher.", "Some polarisation reaches 1 per μm at 2.52 eV, but from 3.40 to 3.75 eV none does, and only at 4.56 eV do they all. The first polarisation lies at 30° from a and the last at 44° from b, 86° apart. In between, the strongest absorption falls back to 0.06 per μm, at 3.66 eV.", "Up to 10 eV, the mean ε₂, smoothed by 0.1 eV, has 6 peaks, of which the lowest in energy and the most prominent are 3.0 at 3.0 eV, 2.5 at 5.3 eV, 3.4 at 6.2 eV and 2.7 at 8.7 eV.", "The mean index rises by 0.4236 from 656 to 486 nm, for an Abbe number of 2.3, which doesn't count, since the crystal absorbs at or near those wavelengths.", "Sunlight (AM1.5G) offers 6.7 mA/cm² above the band gap of 2.46 eV, of which a film 500 nm thick on a mirror, with no reflection at its front, absorbs 5.2 by direct transitions. With only the radiative loss of a perfect absorber with that gap, a film's efficiency would be 10.3%.", "A weaker band lies below the main absorption, and the onset at 1 per μm may be either's.", "The remaining notes are on the crystal's structure and ground state.", "Its volume ends 6% smaller than in the measured structure from which it began. The calculation leaves out thermal and zero-point expansion.", "In our tests on crystals of molecules, so narrow a gap in r²SCAN+rVV10 was typically 25 to 40% narrower than HSE06's, which may itself be too narrow."]}, "run_times": {"this_property": ["HSE06 single point with band energies (57 atoms, 18 k-points, bands at 6 k-points): 50 s on 32 vCPUs (Intel Xeon).", "r²SCAN+rVV10 single point with independent-particle optics (57 atoms, 32 k-points, 8-point k-mesh for the optics, 250 bands, k·p interpolation between the k-points): 38 s on 16 vCPUs (AMD EPYC).", "r²SCAN+rVV10 single point with independent-particle optics (57 atoms, 32 k-points, 1 k-point for the optics, 75 empty bands): 31 s on 16 vCPUs (AMD EPYC).", "Together these used 45 vCPU-minutes."]}}